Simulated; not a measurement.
{"formula": "Mn3OCl5", "space_group": "P-1", "property": "magnetic ground state among collinear orders", "method": {"name": "r²SCAN+U+rVV10 (U = 1.7 eV on Mn)", "program": "dft", "known_error": "On oxides and halides with a U in our tests, it told rightly whether a magnet has a net moment or is an antiferromagnet in 158 of 184, missed measured ordered moments by 0.3 μB on average, and gave an order to 10 of 11 that really have none. Its competing phases and elements may have used any of our builds. Put on one zero, their energies agreed within 0.13 meV per atom in nine of ten, but about one magnetic run in fifty ended in another state."}, "notes": ["The moments are spins alone, and a site's is that within a sphere whose radius is about 0.4 of its atom's shortest bond.", "A label such as Mn1 counts that element's sites, in the structure's order.", "In our tests on five chlorides and bromides, the gap in r²SCAN with a U was up to 1.5 eV too narrow."], "caution": "Some of these results are doubtful; see the notes after them.", "values": {"magnetic_order": "antiferromagnetic", "kind_of_order_is_decided_in_this_method": false, "net_moment_μB_per_formula_unit": 0.0, "site_moments_μB": {"Mn1": [3.46, -3.46], "Mn2": [3.45, -3.45], "Mn3": [4.15, -4.15], "Mn4": [4.4, -4.4], "O": [0.13, -0.13], "Cl4": [0.08, -0.08]}, "list_of_orders": [{"order": "the ground state's order (spins opposed in all of the Mn2–Mn3 pairs at 3.25 Å, all of the Mn3–Mn4 pairs at 3.37 Å, all of the Mn4–Mn4 pairs at 3.48 Å and none of the Mn3–Mn4 pairs at 6.01 Å)", "energy_meV_per_magnetic_atom": -0.6}, {"order": "spins opposed in none of the Mn2–Mn3 pairs at 3.25 Å, half of the Mn3–Mn4 pairs at 3.37 Å, all of the Mn4–Mn4 pairs at 3.48 Å and half of the Mn3–Mn4 pairs at 6.01 Å", "energy_meV_per_magnetic_atom": -0.5}, {"order": "spins opposed in none of the Mn2–Mn3 pairs at 3.25 Å, none of the Mn3–Mn4 pairs at 3.37 Å, all of the Mn4–Mn4 pairs at 3.48 Å and all of the Mn3–Mn4 pairs at 6.01 Å", "energy_meV_per_magnetic_atom": -0.5}, {"order": "parallel spins", "energy_meV_per_magnetic_atom": 0}]}, "structure": {"cell": {"a": 7.192, "b": 6.784, "c": 8.084, "alpha": 102.67, "beta": 103.9, "gamma": 89.25}, "sites": [["Mn", "1a", 0, 0, 0], ["Mn", "1c", 0, 0.5, 0], ["Mn", "2i", 0.3193, 0.3242, 0.2792], ["Mn", "2i", 0.3423, 0.8281, 0.3394], ["O", "2i", 0.134, 0.2554, 0.027], ["Cl", "2i", 0.0688, 0.5878, 0.3165], ["Cl", "2i", 0.0755, 0.0756, 0.3162], ["Cl", "2i", 0.4172, 0.9173, 0.6693], ["Cl", "2i", 0.277, 0.7446, 0.0105], ["Cl", "2i", 0.4121, 0.4222, 0.6513]], "relaxed_in": "r²SCAN+U+rVV10 (U = 1.7 eV on Mn)", "starting_structure": "a calculated one from the Alexandria database"}, "ground_state": {"method": "r²SCAN+U+rVV10", "program": "dft", "energy_above_hull_meV_per_atom": 116}, "notes_on_the_results": {"notes": ["By their coarse meshes of k-points, the list's energies can be several meV off.", "The crystal's relaxation moved far from the starting structure.", "The magnetic order is undecided, since the lowest states are too close to rank with confidence. One of them has a net moment of 9.0 μB per formula unit, and the values are for another. Spins are opposed in all of the Mn2–Mn3 pairs at 3.23 Å and in all of the Mn1–Mn3 pairs at 3.27 Å.", "This is the lowest state found from 54 collinear starts. The list's distances and energies, per Mn, are from rougher runs with fewer k-points, on the structure relaxed from parallel spins. With the two compared states relaxed and with the full k-points, this state lies 3.9 meV per Mn below parallel spins. In the rougher runs, an opposed order at −0.5 meV per Mn has a gap in r²SCAN+U+rVV10 that is 0.15 eV wider than parallel spins'. The list leaves out further states, from −0.5 up.", "The electrons with a U may settle in several states, and this is the lowest that a search found in this cell."]}}